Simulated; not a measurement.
{"formula": "Sr2BN2Br", "space_group": "R-3m", "property": "refractive index and optical absorption", "method": {"name": "r²SCAN by independent particles, moved to HSE06's gap, without excitons, local fields, phonons or spin–orbit coupling", "program": "dft", "known_error": "In our tests on 54 crystals with direct gaps over 1.2 eV, it missed the refractive index measured below the gap by 3% on average, while Abbe numbers were about a quarter too high, and absorption near the edge was often only half the measured."}, "notes": ["Local fields, which are strong in a molecule or a molecular ion, would lower the index most along its bonds, and can halve the birefringence.", "The onsets share the error of HSE06's gap. In our tests on 150 semiconductors to which it gave 1 to 4 eV, HSE06 missed the measured gap by 0.3 eV on average, and was up to about 1 eV too narrow in ionic ones.", "The remaining notes are on the crystal's structure and ground state.", "The gap in r²SCAN is typically 20 to 30% too narrow, by our tests."], "values": {"refractive_index_at_long_wavelengths": 1.85, "electronic_permittivity": 3.41, "refractive_index_at_589_nm": 1.89, "refractive_index_at_589_nm_by_polarisation": {"across c": 1.84, "along c": 1.97}, "birefringence_at_long_wavelengths": 0.119, "birefringence_at_589_nm": 0.133, "abbe_number": 30, "onset_of_direct_absorption_at_1_per_μm_eV": 5.06, "onset_above_band_gap_eV": 1.52, "onset_of_direct_absorption_at_10_per_μm_eV": 5.45, "direct_absorption_at_589_nm_per_μm": 0, "efficiency_of_an_ideal_solar_cell_0.5_μm_thick_by_direct_absorption_percent": 0.0}, "structure": {"cell": {"a": 4.121, "c": 26.585}, "sites": [["Sr", "6c", 0, 0, 0.252], ["B", "3a", 0, 0, 0], ["N", "6c", 0, 0, 0.0505], ["Br", "3b", 0, 0, 0.5]], "relaxed_in": "r²SCAN", "starting_structure": "a calculated one from the Materials Project"}, "ground_state": {"method": "r²SCAN", "program": "dft", "energy_above_hull_meV_per_atom": 0, "magnetic_order": "none"}, "notes_on_the_results": {"notes": ["Every transition is moved up by 0.71 eV, which makes the least direct gap 4.02 eV, as in HSE06. The band gap in HSE06 is 3.54 eV, and without phonons nothing is absorbed between the two.", "The transition across r²SCAN's least direct gap, at Γ, is forbidden or nearly so: its Kane energy 2|p|²/m is under 0.01 eV. The first transition at that point whose mean Kane energy is 1 eV or more lies 1.63 eV higher.", "Direct absorption that is under 1 per μm, but can still matter in a thick piece, begins at the least direct gap of 4.02 eV.", "Some polarisation reaches 1 per μm at 4.81 eV, and at 5.19 eV all of them do, a spread of 0.38 eV. By axis, it is first reached at 5.19 eV across c and 4.81 eV along c.", "Up to 11 eV, the mean ε₂, smoothed, has peaks of 3.3 at 5.9 eV and 5.3 at 8.1 eV."]}, "run_times": {"this_property": ["HSE06 single point with band energies (6 atoms, 100 k-points, bands at 2 k-points): 18 s on 16 vCPUs (Intel Xeon).", "r²SCAN single point with independent-particle optics, 2 runs (6 atoms, 196 k-points): 7 s (1 k-point for the optics, 22 empty bands) and 1.9 min (36 empty bands) on 4 vCPUs (AMD EPYC).", "Together these used 13 vCPU-minutes."]}}